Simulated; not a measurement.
{"case": "Zn in place of Ge or Si at the interface of Si₀.₇₅Ge₀.₂₅ on Si(001)", "method": "The results below are calculated by density functional theory, and not measured. Each follows the name of its functional. The learned potential PET-MAD relaxed 224 starting structures. From its lowest and displacements of the best, r²SCAN in our DFT code (PAW, 500 eV, Gaussian smearing of 0.1 eV) relaxed 24 to 0.02 eV/Å on a shifted 3×3 k-mesh, and gave the listed sites' values on 7×7. The cell keeps the clean superlattice's size. HSE06, also in our DFT code, ran on the whole cell at r²SCAN's structures. Its value is its difference from r²SCAN on 3×3, added to r²SCAN's. Taking that on 2×2 instead moves the energies and shifts that are given by up to 0.03 eV. For 2 of HSE06's sites our DFT code warned that a state with a gap or unpaired electrons might lie lower, which wasn't pursued. Band edges are the bulk crystal's in the same functional, placed in the cell by the potential at its atoms. For the lower density, only each region's lowest site, and any undistorted rival of a distorted one, were relaxed again by r²SCAN in a wider cell, with spin where they had it and values on 4×4. The meshes leave a change of under about 0.03 eV between the densities unresolved. A site has spin only where a moment is given. Nothing has spin–orbit coupling.", "check_against_measurements": "Eight partition energies, of B, P and As between Si or Ge and SiGe and of Be and Zn at junctions on GaAs and InP, were compared with values worked out from measured concentrations, after scaling to the measured alloy where that differed. r²SCAN had the preferred side right in all eight and missed them by 0.05 eV (root mean square), and HSE06 by 0.07 eV, against 0.12 eV for guessing no preference. Arsenic was tested only against Ge, and the values on Si are means over two ordered alloys, of which that with 25% Ge gave P no preference. No measurement tested the segregation energies to the interface itself, the shifts, the offsets, any interstitial, any other dopant or host, or any other sort of junction.", "numerical_checks": "In 13 cases at such junctions, r²SCAN single points in VASP came within 0.02 eV of our DFT code's for one segregation energy each and any shift, and a finer k-mesh moved those by up to 0.02 eV. A longer search found no lower site for that energy. In eight more, with Li, Na, Cu, Br, Tl, Pb, Sc and Cd, r²SCAN in VASP came within 0.03 eV.", "limits": "This is one ordered interface at 0 K, with one dopant atom in each cell. It has no steps, dislocations, vacancies, clusters or second phases, which can dominate a real sample, and nothing tests whether so much of the dopant would dissolve.", "interface": "Calculated figures here are r²SCAN's, unless another method is named. The cell is a coherent (001) superlattice of 27 Å of Si and 28 Å of Si₀.₇₅Ge₀.₂₅, in the diamond structure, at r²SCAN's lattice constant of Si (a = 5.444 Å). The Si₀.₇₅Ge₀.₂₅ is compressed by 0.9% in the plane. The Si₀.₇₅Ge₀.₂₅ is an ordered stand-in for the random alloy, in which every atom has one Ge and three Si neighbours. Its planes come in pairs, alternately of pure Si and half Ge, and it ends at both faces in one plane of pure Si. The atoms and the period were relaxed in r²SCAN from the ideal lattice's sites. No intermixed or stepped interface was tried, and there are no dislocations.", "definitions": "The segregation energy is that of the cell with Zn on the lowest site found at the interface, less that with it on the lowest found in one side's interior, both in place of Ge or Si. It is negative where the dopant prefers the interface, which reaches from about 3.6 Å under the boundary to 2.8 Å over it. The boundary is the height at which Si, below, meets Si₀.₇₅Ge₀.₂₅. The energies in sites count from that lowest site at the interface. Every cell is neutral and has one dopant, so in an interior too the dopants form a sheet. Its carriers can pass to the other side, 1 to 2 nm away, so that reference isn't a bulk crystal's at a set Fermi level. The shift is the rise that the dopant gives to the bands of Si₀.₇₅Ge₀.₂₅ against those of Si, from the electrostatic potential at each side's deep atoms, followed along its slope to the boundary. Only one of the cell's two interfaces is doped. An offset is the edge of Si₀.₇₅Ge₀.₂₅ less that of Si. Zn was also tried as an interstitial, with DFT only where the potential put that near the lowest. Sites that replace different atoms are compared at the chemical potentials that the crystals Si and Si₃Ge set.", "warnings": ["The alloy is one ordered arrangement. In r²SCAN two such alloys on Si departed from a steady trend with Ge by about 0.1 eV in the conduction offset and 0.06 eV in donors' energies, so smaller values needn't have a random alloy's sign."], "dopant_density_in_1e14_per_cm2": 1.69, "segregation_energy_eV": {"from the interior of Si": {"r2SCAN": -0.24, "HSE06": -0.32}, "from the interior of Si₀.₇₅Ge₀.₂₅": {"r2SCAN": 0.04, "HSE06": 0.04}}, "band_offset_shift_eV": {"r2SCAN": null, "HSE06": null}, "lowest_site_at_the_interface": {"relaxed_in": "r2SCAN", "place": "the second atomic layer of Si₀.₇₅Ge₀.₂₅", "sort": "in place of Si", "height_over_the_boundary_A": 2.1, "neighbours": "3 Si at 2.38 to 2.42 Å and 1 Ge at 2.48 Å", "replaces_atom": 87}, "partition_energy_eV": {"inside Si₀.₇₅Ge₀.₂₅ less inside Si": {"r2SCAN": -0.28, "HSE06": -0.36}}, "band_offsets_eV": {"r2SCAN": {"clean": {"valence": 0.17, "conduction": -0.06}}, "HSE06": {"clean": {"valence": 0.2, "conduction": -0.05}}}, "at_a_lower_density_in_r2SCAN": {"dopant_density_in_1e14_per_cm2": 0.84, "segregation_energy_eV": {"from the interior of Si": -0.25, "from the interior of Si₀.₇₅Ge₀.₂₅": 0.05}, "band_offset_shift_eV": null, "neighbours_at_the_interface": "3 Si at 2.36 to 2.37 Å and 1 Ge at 2.42 Å"}, "sites": [{"relaxed_in": "r2SCAN", "place": "the interior of Si", "sort": "in place of Si", "height_over_the_boundary_A": -14.3, "neighbours": "4 Si at 2.40 to 2.41 Å", "replaces_atom": 37, "counts_as_the_interface": false, "energy_eV": {"r2SCAN": 0.24, "HSE06": 0.32}}, {"relaxed_in": "r2SCAN", "place": "the sixth atomic layer of Si", "sort": "in place of Si", "height_over_the_boundary_A": -7.5, "neighbours": "4 Si at 2.40 to 2.41 Å", "replaces_atom": 57, "counts_as_the_interface": false, "energy_eV": {"r2SCAN": 0.24}}, {"relaxed_in": "r2SCAN", "place": "the third atomic layer of Si", "sort": "in place of Si", "height_over_the_boundary_A": -3.4, "neighbours": "4 Si at 2.40 to 2.41 Å", "replaces_atom": 71, "counts_as_the_interface": true, "energy_eV": {"r2SCAN": 0.21}, "band_offset_shift_eV": {"r2SCAN": null}}, {"relaxed_in": "r2SCAN", "place": "the first atomic layer of Si", "sort": "in place of Si", "height_over_the_boundary_A": -0.7, "neighbours": "4 Si at 2.39 to 2.41 Å", "replaces_atom": 77, "counts_as_the_interface": true, "energy_eV": {"r2SCAN": 0.19}, "band_offset_shift_eV": {"r2SCAN": null}}, {"relaxed_in": "r2SCAN", "place": "the first atomic layer of Si₀.₇₅Ge₀.₂₅", "sort": "in place of Si", "height_over_the_boundary_A": 0.6, "neighbours": "3 Si at 2.38 to 2.41 Å and 1 Ge at 2.49 Å", "replaces_atom": 81, "counts_as_the_interface": true, "energy_eV": {"r2SCAN": 0.08, "HSE06": 0.11}, "band_offset_shift_eV": {"r2SCAN": null, "HSE06": null}}, {"relaxed_in": "r2SCAN", "place": "the second atomic layer of Si₀.₇₅Ge₀.₂₅", "sort": "in place of Ge", "height_over_the_boundary_A": 2.0, "neighbours": "3 Si at 2.38 to 2.41 Å and 1 Ge at 2.49 Å", "replaces_atom": 85, "counts_as_the_interface": true, "energy_eV": {"r2SCAN": 0.09}, "band_offset_shift_eV": {"r2SCAN": null}}, {"relaxed_in": "r2SCAN", "place": "the second atomic layer of Si₀.₇₅Ge₀.₂₅", "sort": "in place of Si", "height_over_the_boundary_A": 2.1, "neighbours": "3 Si at 2.38 to 2.42 Å and 1 Ge at 2.48 Å", "replaces_atom": 87, "counts_as_the_interface": true, "energy_eV": {"r2SCAN": 0.0, "HSE06": 0.0}, "band_offset_shift_eV": {"r2SCAN": null, "HSE06": null}}, {"relaxed_in": "r2SCAN", "place": "the interior of Si₀.₇₅Ge₀.₂₅", "sort": "in place of Si", "height_over_the_boundary_A": 11.7, "neighbours": "3 Si at 2.38 to 2.40 Å and 1 Ge at 2.47 Å", "replaces_atom": 113, "counts_as_the_interface": false, "energy_eV": {"r2SCAN": 0.03}}, {"relaxed_in": "r2SCAN", "place": "the interior of Si₀.₇₅Ge₀.₂₅", "sort": "in place of Si", "height_over_the_boundary_A": 13.1, "neighbours": "3 Si at 2.39 to 2.41 Å and 1 Ge at 2.47 Å", "replaces_atom": 119, "counts_as_the_interface": false, "energy_eV": {"r2SCAN": -0.04, "HSE06": -0.04}}], "change_in_an_electrons_potential_energy": {"about": "In r²SCAN, with the dopant on that lowest site: the median over the other atoms in slices of 4 Å, against the deep atoms of Si.", "height_over_the_boundary_A": [-26, -22, -18, -14, -10, -6, -2, 2, 6, 10, 15, 18, 21, 26], "eV": [-0.03, -0.03, -0.02, 0.0, 0.01, 0.04, 0.12, 0.09, 0.06, -0.02, -0.04, -0.05, -0.05, -0.04]}, "why_null": ["For r²SCAN's shift, HSE06's shift, the lower density's shift and a shift in sites: the doped cell has a partly filled band or bent bands, so that the shift depends on where it's read."], "structures": {"about": "Cartesian positions in Å, both relaxed in r²SCAN. The doped one has the lowest site at the interface, and began from PET-MAD's relaxed structure. Atoms count from 1.", "cell": [[7.6995, 0.0, 0.0], [0.0, 7.6995, 0.0], [0.0, 0.0, 54.8742]], "boundary_z": 27.24, "clean": ["Si 3.846 1.933 0.700", "Si -0.004 5.783 0.701", "Si 3.846 5.768 0.700", "Si -0.004 1.918 0.701", "Si 0.004 0.001 2.069", "Si 3.854 3.850 2.068", "Si 3.840 0.001 2.056", "Si -0.010 3.850 2.056", "Si 1.925 0.001 3.429", "Si 5.775 3.850 3.429", "Si 5.769 0.001 3.417", "Si 1.920 3.850 3.417", "Si 1.923 1.928 4.784", "Si 5.772 5.778 4.784", "Si 1.923 5.772 4.784", "Si 5.773 1.923 4.784", "Si 3.848 1.926 6.145", "Si -0.002 5.776 6.145", "Si 3.848 5.774 6.145", "Si -0.002 1.924 6.145", "Si -0.001 0.000 7.507", "Si 3.849 3.850 7.507", "Si 3.847 0.000 7.505", "Si -0.003 3.850 7.505", "Si 1.924 0.000 8.868", "Si 5.773 3.850 8.868", "Si 5.773 0.000 8.866", "Si 1.923 3.850 8.866", "Si 1.923 1.925 10.228", "Si 5.774 5.775 10.228", "Si 1.924 5.774 10.228", "Si 5.773 1.925 10.228", "Si 3.849 1.925 11.589", "Si -0.001 5.775 11.589", "Si 3.849 5.774 11.589", "Si -0.001 1.925 11.589", "Si -0.001 0.000 12.950", "Si 3.849 3.850 12.950", "Si 3.849 0.000 12.950", "Si -0.001 3.850 12.950", "Si 1.924 0.000 14.311", "Si 5.774 3.850 14.311", "Si 5.774 0.000 14.311", "Si 1.924 3.850 14.311", "Si 1.925 1.925 15.672", "Si 5.774 5.775 15.672", "Si 1.924 5.775 15.672", "Si 5.774 1.925 15.671", "Si 3.850 1.925 17.033", "Si 0.000 5.774 17.033", "Si 3.849 5.775 17.033", "Si 0.000 1.926 17.032", "Si 0.000 0.000 18.393", "Si 3.849 3.850 18.392", "Si 3.850 0.000 18.395", "Si 0.001 3.850 18.394", "Si 1.924 0.001 19.754", "Si 5.774 3.850 19.753", "Si 5.776 0.000 19.755", "Si 1.926 3.850 19.755", "Si 1.926 1.924 21.116", "Si 5.776 5.774 21.115", "Si 1.926 5.776 21.115", "Si 5.775 1.927 21.115", "Si 3.851 1.923 22.476", "Si 0.001 5.772 22.476", "Si 3.851 5.778 22.476", "Si 0.001 1.928 22.476", "Si -0.001 0.001 23.831", "Si 3.849 3.851 23.831", "Si 3.854 0.001 23.844", "Si 0.005 3.851 23.844", "Si 1.919 0.001 25.192", "Si 5.769 3.850 25.192", "Si 5.784 0.001 25.205", "Si 1.934 3.850 25.205", "Si 1.928 1.918 26.560", "Si 5.777 5.768 26.560", "Si 1.928 5.782 26.560", "Si 5.777 1.933 26.560", "Si 3.853 1.898 27.918", "Si 0.003 5.748 27.918", "Si 3.853 5.802 27.918", "Si 0.003 1.952 27.918", "Ge -0.027 0.001 29.292", "Ge 3.822 3.850 29.292", "Si 3.879 0.001 29.307", "Si 0.029 3.850 29.307", "Ge 1.944 0.000 30.704", "Ge 5.794 3.849 30.704", "Si 5.760 0.000 30.717", "Si 1.910 3.850 30.717", "Si 1.927 1.941 32.093", "Si 5.776 5.791 32.093", "Si 1.927 5.758 32.093", "Si 5.776 1.908 32.093", "Si 3.851 1.904 33.449", "Si 0.002 5.754 33.448", "Si 3.851 5.795 33.448", "Si 0.002 1.945 33.448", "Ge -0.022 0.000 34.829", "Ge 3.828 3.850 34.829", "Si 3.871 0.000 34.832", "Si 0.022 3.849 34.832", "Ge 1.947 -0.001 36.241", "Ge 5.796 3.849 36.241", "Si 5.756 -0.001 36.242", "Si 1.907 3.849 36.242", "Si 1.925 1.943 37.624", "Si 5.775 5.793 37.624", "Si 1.925 5.755 37.624", "Si 5.775 1.905 37.624", "Si 3.850 1.905 38.979", "Si 0.000 5.754 38.980", "Si 3.850 5.794 38.980", "Si 0.000 1.944 38.980", "Ge -0.022 0.000 40.361", "Ge 3.828 3.849 40.361", "Si 3.869 0.000 40.362", "Si 0.018 3.849 40.363", "Ge 1.946 0.000 41.774", "Ge 5.795 3.850 41.773", "Si 5.754 -0.001 41.772", "Si 1.904 3.850 41.772", "Si 1.923 1.944 43.155", "Si 5.773 5.794 43.155", "Si 1.923 5.755 43.155", "Si 5.773 1.905 43.155", "Si 3.848 1.905 44.511", "Si -0.002 5.756 44.510", "Si 3.848 5.793 44.510", "Si -0.002 1.943 44.511", "Ge -0.023 -0.001 45.893", "Ge 3.827 3.850 45.893", "Si 3.866 -0.001 45.892", "Si 0.017 3.850 45.892", "Ge 1.945 0.000 47.306", "Ge 5.795 3.850 47.306", "Si 5.752 0.000 47.302", "Si 1.901 3.849 47.302", "Si 1.922 1.945 48.687", "Si 5.772 5.795 48.686", "Si 1.922 5.754 48.686", "Si 5.772 1.904 48.686", "Si 3.847 1.909 50.042", "Si -0.003 5.758 50.042", "Si 3.847 5.791 50.042", "Si -0.003 1.941 50.041", "Ge -0.020 0.000 51.430", "Ge 3.830 3.850 51.430", "Si 3.864 0.000 51.417", "Si 0.014 3.850 51.418", "Ge 1.952 0.001 52.843", "Ge 5.801 3.850 52.842", "Si 5.745 0.000 52.828", "Si 1.895 3.850 52.828", "Si 1.921 1.952 54.216", "Si 5.771 5.802 54.217", "Si 1.921 5.748 54.217", "Si 5.771 1.899 54.217"], "doped": ["Si 3.862 1.930 0.677", "Si 0.013 5.779 0.677", "Si 3.862 5.765 0.677", "Si 0.013 1.915 0.677", "Si 0.020 -0.003 2.043", "Si 3.870 3.847 2.043", "Si 3.855 -0.003 2.030", "Si 0.006 3.847 2.030", "Si 1.941 -0.003 3.401", "Si 5.790 3.847 3.401", "Si 5.784 -0.003 3.389", "Si 1.935 3.847 3.389", "Si 1.937 1.925 4.753", "Si 5.787 5.775 4.753", "Si 1.937 5.769 4.753", "Si 5.787 1.919 4.753", "Si 3.862 1.924 6.112", "Si 0.012 5.773 6.112", "Si 3.862 5.771 6.112", "Si 0.012 1.921 6.112", "Si 0.013 -0.003 7.471", "Si 3.863 3.847 7.471", "Si 3.861 -0.003 7.469", "Si 0.011 3.847 7.470", "Si 1.937 -0.003 8.830", "Si 5.787 3.847 8.830", "Si 5.786 -0.003 8.828", "Si 1.936 3.847 8.828", "Si 1.936 1.923 10.188", "Si 5.786 5.773 10.188", "Si 1.937 5.772 10.188", "Si 5.786 1.922 10.188", "Si 3.861 1.922 11.547", "Si 0.011 5.773 11.546", "Si 3.861 5.772 11.547", "Si 0.011 1.922 11.546", "Si 0.011 -0.003 12.905", "Si 3.861 3.847 12.905", "Si 3.861 -0.003 12.906", "Si 0.011 3.847 12.903", "Si 1.935 -0.003 14.264", "Si 5.786 3.847 14.262", "Si 5.786 -0.003 14.264", "Si 1.935 3.847 14.262", "Si 1.934 1.923 15.622", "Si 5.786 5.771 15.622", "Si 1.934 5.771 15.622", "Si 5.786 1.923 15.622", "Si 3.860 1.924 16.978", "Si 0.010 5.771 16.982", "Si 3.860 5.770 16.978", "Si 0.010 1.924 16.982", "Si 0.010 -0.002 18.339", "Si 3.859 3.847 18.339", "Si 3.860 -0.002 18.332", "Si 0.010 3.847 18.344", "Si 1.938 -0.002 19.692", "Si 5.782 3.847 19.700", "Si 5.781 -0.003 19.693", "Si 1.937 3.847 19.702", "Si 1.939 1.917 21.055", "Si 5.779 5.776 21.055", "Si 1.939 5.778 21.055", "Si 5.779 1.919 21.055", "Si 3.859 1.917 22.422", "Si 0.009 5.780 22.403", "Si 3.859 5.778 22.422", "Si 0.009 1.914 22.403", "Si 0.007 -0.003 23.775", "Si 3.856 3.847 23.775", "Si 3.862 -0.003 23.796", "Si 0.011 3.847 23.740", "Si 1.924 -0.003 25.143", "Si 5.800 3.847 25.102", "Si 5.795 -0.002 25.155", "Si 1.916 3.847 25.113", "Si 1.930 1.935 26.493", "Si 5.786 5.746 26.494", "Si 1.930 5.759 26.493", "Si 5.786 1.948 26.494", "Si 3.856 1.906 27.822", "Si 0.009 5.737 27.873", "Si 3.856 5.789 27.822", "Si 0.009 1.958 27.873", "Ge -0.020 -0.003 29.243", "Ge 3.836 3.848 29.255", "Zn 3.936 -0.002 29.245", "Si 0.041 3.847 29.280", "Ge 1.959 -0.003 30.747", "Ge 5.805 3.847 30.681", "Si 5.792 -0.002 30.791", "Si 1.926 3.847 30.692", "Si 1.932 1.949 32.099", "Si 5.819 5.772 32.109", "Si 1.932 5.745 32.099", "Si 5.819 1.923 32.109", "Si 3.873 1.909 33.448", "Si 0.027 5.726 33.488", "Si 3.873 5.786 33.448", "Si 0.027 1.968 33.488", "Ge 0.001 -0.002 34.830", "Ge 3.850 3.847 34.838", "Si 3.893 -0.002 34.825", "Si 0.050 3.847 34.889", "Ge 1.971 -0.002 36.244", "Ge 5.808 3.847 36.265", "Si 5.776 -0.002 36.244", "Si 1.942 3.847 36.272", "Si 1.953 1.935 37.636", "Si 5.794 5.796 37.633", "Si 1.953 5.759 37.636", "Si 5.794 1.898 37.633", "Si 3.874 1.897 38.992", "Si 0.022 5.755 38.983", "Si 3.874 5.797 38.992", "Si 0.022 1.939 38.983", "Ge 0.000 -0.002 40.365", "Ge 3.850 3.847 40.364", "Si 3.892 -0.003 40.375", "Si 0.041 3.847 40.361", "Ge 1.966 -0.003 41.778", "Ge 5.818 3.847 41.773", "Si 5.779 -0.003 41.778", "Si 1.926 3.847 41.771", "Si 1.944 1.943 43.154", "Si 5.796 5.790 43.155", "Si 1.944 5.751 43.154", "Si 5.796 1.904 43.155", "Si 3.869 1.904 44.507", "Si 0.020 5.752 44.509", "Si 3.869 5.790 44.507", "Si 0.020 1.942 44.509", "Ge -0.002 -0.003 45.888", "Ge 3.848 3.847 45.888", "Si 3.887 -0.002 45.885", "Si 0.038 3.847 45.889", "Ge 1.966 -0.003 47.297", "Ge 5.815 3.847 47.298", "Si 5.772 -0.003 47.294", "Si 1.923 3.847 47.295", "Si 1.942 1.943 48.676", "Si 5.791 5.793 48.676", "Si 1.942 5.752 48.676", "Si 5.791 1.901 48.676", "Si 3.866 1.906 50.029", "Si 0.016 5.756 50.029", "Si 3.866 5.788 50.029", "Si 0.016 1.938 50.029", "Ge -0.002 -0.003 51.415", "Ge 3.848 3.847 51.415", "Si 3.881 -0.003 51.402", "Si 0.032 3.847 51.402", "Ge 1.969 -0.003 52.825", "Ge 5.819 3.847 52.825", "Si 5.763 -0.003 52.810", "Si 1.913 3.847 52.809", "Si 1.937 1.949 54.196", "Si 5.787 5.799 54.196", "Si 1.937 5.745 54.196", "Si 5.787 1.896 54.196"]}, "run_times": ["r²SCAN relaxation in our DFT code, 38 runs (160 to 320 atoms): 84 to 279 s each on 16 vCPUs (AMD EPYC, Intel Xeon).", "search of the dopant's sites with the learned potential PET-MAD (160 atoms): 307 s on 16 vCPUs (Intel Xeon).", "r²SCAN single point in our DFT code, 31 runs (2 to 160 atoms): 4 to 400 s each on 16 vCPUs (AMD EPYC).", "run in our DFT code that needed a larger machine, 9 runs (160 atoms): 303 to 411 s each on 32 vCPUs (AMD EPYC, Intel Xeon).", "r²SCAN single point in our DFT code, 10 runs (160 to 320 atoms): 214 to 390 s each on 60 vCPUs (AMD EPYC, Intel Xeon).", "run in our DFT code that needed a larger machine (160 atoms): 154 s on 16 vCPUs (AMD EPYC).", "HSE06 single point in our DFT code (160 atoms): 221 s on 60 vCPUs (Intel Xeon).", "HSE06 single point in our DFT code, 4 runs (160 atoms): 134 to 268 s each on 32 vCPUs (AMD EPYC).", "HSE06 single point in our DFT code, 5 runs (160 atoms): 110 to 163 s each on 16 vCPUs (AMD EPYC).", "r²SCAN single point in our DFT code, 3 runs (320 atoms): 271 to 342 s each on 32 vCPUs (AMD EPYC).", "r²SCAN band edges of a bulk crystal in our DFT code, 4 runs (2 to 8 atoms): 4 to 18 s each on 16 vCPUs (AMD EPYC).", "HSE06 band edges of a bulk crystal in our DFT code, 2 runs (2 to 8 atoms): 6 to 17 s each on 16 vCPUs (AMD EPYC)."]}